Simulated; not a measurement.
{"formula": "LaCo2Ga2", "space_group": "I4/mmm", "property": "magnetic ground state among collinear orders", "method": {"name": "r²SCAN", "program": "dft", "known_error": "On metals of V to Ni other than oxides and halides in our tests, it told rightly whether a magnet has a net moment or is an antiferromagnet in 82 of 96, made strong magnets' net moments 14% too large on average, and gave moments to 13 of 22 that have no magnetic order. Its competing phases and elements may have used any of our builds. Put on one zero, their energies agreed within 0.13 meV per atom in nine of ten, but about one magnetic run in fifty ended in another state."}, "notes": ["The moments are spins alone, and a site's is that within a sphere whose radius is about 0.4 of its atom's shortest bond.", "r²SCAN puts the magnetic metals Cr, Fe and Co too low in energy beside many of their compounds, so one that has been made can seem unstable, most of all where that element is among its competing phases.", "Plain r²SCAN's moments in the antiferromagnetic metals that we tested were about right where the measured ones are large, but 1 to 2 μB too high where those are about 2 μB or less. Plain r²SCAN also gives moments, small or large, to many metals that have no magnetic order."], "caution": "Some of these results are doubtful; see the notes after them.", "structure": {"cell": {"a": 4.243, "c": 9.888}, "sites": [["La", "2a", 0, 0, 0], ["Co", "4d", 0, 0.5, 0.25], ["Ga", "4e", 0, 0, 0.3607]], "relaxed_in": "r²SCAN", "starting_structure": "a calculated one from the Alexandria database"}, "values": {"magnetic_order": "antiferromagnetic", "kind_of_order_is_decided_in_this_method": true, "net_moment_μB_per_formula_unit": 0.0, "site_moments_μB": {"Co": [1.35, -1.35]}, "list_of_orders": [{"order": "the ground state's order (spins opposed in all of the Co–Co pairs at 3.00 Å and all at 4.94 Å)", "energy_meV_per_magnetic_atom": -110}, {"order": "spins opposed in half of the Co–Co pairs at 3.00 Å and none at 4.94 Å", "energy_meV_per_magnetic_atom": -74}, {"order": "spins opposed in all of the Co–Co pairs at 3.00 Å and none at 4.94 Å", "energy_meV_per_magnetic_atom": -68}, {"order": "spins opposed in half of the Co–Co pairs at 3.00 Å and all at 4.94 Å", "energy_meV_per_magnetic_atom": -55}, {"order": "no moments", "energy_meV_per_magnetic_atom": 0}]}, "ground_state": {"method": "r²SCAN", "program": "dft", "energy_above_hull_meV_per_atom": 145}, "notes_on_the_results": {"notes": ["By their coarse meshes of k-points, the list's energies can be several meV off.", "Spins are opposed in all of the Co–Co pairs at 3.00 Å and in none at 4.24 Å. The spins form alternating (101) layers, 1.9 Å apart.", "This is the lowest state found from 17 collinear starts. The list's distances and energies, per Co, are from rougher runs with fewer k-points, on one structure close to the final one. With the two compared states relaxed and with the full k-points, this state lies 77 meV per Co below the state without moments."]}}